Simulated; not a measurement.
{"formula": "ScTaFe2", "space_group": "P4/mmm", "property": "magnetic ordering temperature, exchange couplings and magnons", "method": {"name": "r²SCAN linear response, with a classical Monte Carlo", "program": "The DFT code and UppASD 6.0.2"}, "notes": ["The spins are turned slightly, with all the electrons free to relax, and the energy is mapped on E = −Σ J e·e over pairs of unit vectors, so a positive J favours parallel spins.", "The Curie–Weiss temperature is much rougher than an ordering temperature, and can have the wrong sign where couplings compete.", "A coupling's neighbours are the number of such pairs that an atom of its first site has, on average.", "The values leave out spin–orbit coupling.", "The remaining notes are on the crystal's structure and ground state.", "r²SCAN puts the magnetic metals Cr, Fe and Co too low in energy beside many of their compounds, so one that has been made can seem unstable, most of all where that element is among its competing phases.", "r²SCAN can give a metal moments that are too large, or that the real one lacks, and can choose the wrong order."], "caution": "Some of these results are doubtful; see the notes after them.", "structure": {"cell": {"a": 3.073, "c": 6.199}, "sites": [["Sc", "1a", 0, 0, 0], ["Ta", "1b", 0, 0, 0.5], ["Fe", "2h", 0.5, 0.5, 0.2703]], "relaxed_in": "r²SCAN", "starting_structure": "a calculated one from the Alexandria database"}, "values": {"neel_temperature_K": 327, "mean_field_temperature_K": 380, "curie_weiss_temperature_K": -65, "model_keeps_the_order": true, "magnon_bandwidth_meV": 264, "fastest_magnon_speed_km_per_s": 73, "slowest_magnon_speed_km_per_s": 54, "mean_spins_by_hirshfeld_partitioning_μB": {"Fe": 0.99}, "chief_couplings": [{"pair": "Fe–Fe", "distance_Å": 2.85, "neighbours": 1, "spins": "opposed", "J_meV": 6.5}, {"pair": "Fe–Fe", "distance_Å": 3.07, "neighbours": 4, "spins": "parallel", "J_meV": 7.3}, {"pair": "Fe–Fe", "distance_Å": 3.35, "neighbours": 1, "spins": "opposed", "J_meV": -8.0}, {"pair": "Fe–Fe", "distance_Å": 4.19, "neighbours": 4, "spins": "opposed", "J_meV": -7.9}, {"pair": "Fe–Fe", "distance_Å": 4.35, "neighbours": 4, "spins": "parallel", "J_meV": -2.4}, {"pair": "Fe–Fe", "distance_Å": 5.2, "neighbours": 4, "spins": "opposed", "J_meV": -4.2}, {"pair": "Fe–Fe", "distance_Å": 6.15, "neighbours": 4, "spins": "parallel", "J_meV": 5.2}, {"pair": "Fe–Fe", "distance_Å": 6.2, "neighbours": 2, "spins": "parallel", "J_meV": 3.0}]}, "ground_state": {"method": "r²SCAN", "program": "dft", "energy_above_hull_meV_per_atom": 103, "magnetic_order": "antiferromagnetic"}, "notes_on_the_results": {"notes": ["The state that began with all its spins parallel has lost its moments, and lies 21 meV per spin above this order in r²SCAN, which is far less than parallel spins do in the model. So its spins don't follow the model, and none of these values can be relied on.", "In this calculation it is a metal. The spins of Fe are given the atoms' own moments, by Hirshfeld's partitioning, since the DFT code's figure for the moment that turns with each is much smaller, or of the other sign. The magnons depend on that choice, and are rough.", "All of one atom's couplings add up to: Fe +98.3 meV. In such a sum each counts as positive where it favours this order. The model fades them out between 12 and 24 Å, and each sum is of the faded ones, though the chief couplings are given whole. In the model, parallel spins lie 58 meV per spin above this order, with the structure held.", "In the model this order is stable against every small turn, so no spiral, canting or other order lies lower.", "Moments this small change their size as they turn, which the model leaves out, so the temperatures may be wrong by a factor of two or more.", "The magnons are from linear spin-wave theory without anisotropy. The higher magnons would be broadened by the electrons' spin flips. The model holds these small moments at a fixed size, so its magnons may be far off.", "The response is on a k-mesh of 1,600 points, with a smearing of 0.1 eV.", "A metal's distant couplings converge slowly. In our test on 142 metals of up to 16 atoms, by the force theorem, a k-mesh 1.5 times as fine, with the couplings faded out by 36 Å, changed the mean-field temperature by a median 1%. It changed those stiffnesses and magnon speeds that we would give as values by a median 3%, and one in ten by over 14%, and it reversed the order's stability against small turns in 9 of the metals."]}, "run_times": {"this_property": ["r²SCAN single point (4 atoms, 216 k-points, spin-polarised, light settings): 9 s on 4 vCPUs (AMD EPYC).", "r²SCAN single point with exchange couplings (4 atoms, 1,600 k-points, spin-polarised): 14 min on 8 vCPUs (Intel Xeon).", "UppASD, classical Heisenberg Monte Carlo temperature scan with the model's ground state and spin waves (2 spins and 1,938 couplings per cell, supercells of some thousands of spins): 6.5 min on 4 vCPUs (Intel Xeon).", "Together these used 2.3 vCPU-hours."]}}